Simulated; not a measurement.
{"formula": "HfF4", "space_group": "C2/c", "property": "refractive index and optical absorption", "method": {"name": "r²SCAN by independent particles, moved to HSE06's gap, without excitons, local fields, phonons or spin–orbit coupling", "program": "dft", "known_error": "In our tests on 54 crystals with direct gaps over 1.2 eV, it missed the refractive index measured below the gap by 3% on average, while Abbe numbers were about a quarter too high, and absorption near the edge was often only half the measured."}, "notes": ["The onsets rest on HSE06's gap, which is too narrow in such halides, and leave out excitons, which lower a real edge and so take back part of that error. In our tests on five, that gap lay from 1.5 eV under the measured edge of absorption to 0.3 above it.", "The remaining notes are on the crystal's structure and ground state.", "A real form can lie above another if it is made at high pressure or temperature. DFT can also misrank two forms, as r²SCAN puts rutile above anatase, and hcp Co above bcc.", "The gap of a halide in r²SCAN is typically 25 to 35% too narrow, by our tests."], "structure": {"cell": {"a": 11.754, "b": 9.912, "c": 7.68, "beta": 126.14}, "sites": [["Hf", "4e", 0, 0.2142, 0.25], ["Hf", "8f", 0.2054, 0.4287, 0.8333], ["F", "4c", 0.25, 0.25, 0], ["F", "4e", 0, 0.6072, 0.25], ["F", "8f", 0.1094, 0.2921, 0.5751], ["F", "8f", 0.1171, 0.0536, 0.4555], ["F", "8f", 0.1183, 0.3796, 0.2826], ["F", "8f", 0.1233, 0.1535, 0.1504], ["F", "8f", 0.212, 0.4706, 0.1063]], "relaxed_in": "r²SCAN", "starting_structure": "a measured one from the Crystallography Open Database"}, "values": {"refractive_index_at_long_wavelengths": 1.58, "electronic_permittivity": 2.49, "refractive_index_at_589_nm": 1.59, "refractive_index_at_589_nm_by_polarisation": {"at 55° from a": 1.56, "along b": 1.6, "at 19° from c": 1.6}, "birefringence_at_long_wavelengths": 0.041, "birefringence_at_589_nm": 0.043, "abbe_number": 91, "onset_of_direct_absorption_at_1_per_μm_eV": 8.41, "onset_above_band_gap_eV": 0.62, "onset_of_direct_absorption_at_10_per_μm_eV": 9.1, "direct_absorption_at_589_nm_per_μm": 0, "efficiency_of_an_ideal_solar_cell_0.5_μm_thick_by_direct_absorption_percent": 0.0}, "measured": ["Measured: size of the birefringence 0.04 (at 589 nm)."], "ground_state": {"method": "r²SCAN", "program": "dft", "energy_above_hull_meV_per_atom": 6, "magnetic_order": "none"}, "notes_on_the_results": {"notes": ["Every transition is moved up by 1.63 eV, which makes the least direct gap 7.90 eV, as in HSE06. The band gap in HSE06 is 7.79 eV, and without phonons nothing is absorbed between the two.", "The transition across r²SCAN's least direct gap, at Γ, is weak: its Kane energy 2|p|²/m is 0.02 eV, as a mean over polarisations. The first transition at that point whose mean Kane energy is 1 eV or more lies 1.71 eV higher.", "Direct absorption that is under 1 per μm, but can still matter in a thick piece, begins at the least direct gap of 7.90 eV.", "The polarisations' onsets lie close together: their spread, from where one reaches 1 per μm to where all do, is 0.07 eV.", "Up to 15 eV, the mean ε₂, smoothed, has a peak of 4.5 at 13.1 eV.", "The remaining notes are on the crystal's structure and ground state.", "The crystal lies 6 meV per atom above another structure of this formula, one built by analogy with a form of ZrF₄, in space group P4_2/m."]}, "run_times": {"this_property": ["HSE06 single point with band energies (30 atoms, 18 k-points, bands at 5 k-points): 34 s on 16 vCPUs (AMD EPYC).", "r²SCAN single point with independent-particle optics, 2 runs (30 atoms, 45 k-points): 52 s (1 k-point for the optics, 88 empty bands) and 16 min (117 empty bands) on 4 vCPUs (AMD EPYC).", "Together these used 78 vCPU-minutes."]}}